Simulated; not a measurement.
{"formula": "CsRb2TlCl4", "space_group": "P2/m", "property": "spin–orbit splittings at the band edges", "method": {"name": "r²SCAN with spin–orbit coupling", "program": "dft", "known_error": "In our tests on 11 semiconductors with no atom heavier than tellurium, r²SCAN's split-off energies were typically 5% under the measured ones (in Carrier and Wei, arXiv:cond-mat/0403409), while its gaps are usually too narrow, and its spin splittings have had only one test against measurement (Sakano et al., arXiv:1205.3005)."}, "notes": ["The bands, and so the gap, were made self-consistent with spin–orbit coupling, with no atom moved.", "The crystal has an inversion, which with time reversal keeps every level twofold, so no band's spins are split.", "Coordinates of k are in the reciprocal axes of the conventional cell.", "The remaining notes are on the crystal's structure and ground state.", "Without spin–orbit coupling, the gap in r²SCAN+rVV10 of a halide of Tl or Pb is typically about 10% too narrow.", "With spin–orbit coupling a gap in r²SCAN+rVV10 is usually too narrow, so it needn't be nearer the real one than the gap without."], "structure": {"cell": {"a": 8.059, "b": 4.658, "c": 8.1, "beta": 109.34}, "sites": [["Cs", "1a", 0, 0, 0], ["Rb", "1f", 0, 0.5, 0.5], ["Rb", "1g", 0.5, 0, 0.5], ["Tl", "1e", 0.5, 0.5, 0], ["Cl", "2m", 0.2591, 0, 0.7478], ["Cl", "2n", 0.2641, 0.5, 0.2594]], "relaxed_in": "r²SCAN+rVV10", "starting_structure": "a calculated one from the Alexandria database"}, "values": {"r²SCAN_gap_without_the_coupling_eV": 4.55, "r²SCAN_gap_with_the_coupling_eV": 4.27, "valence_top_at": "zone-boundary point k = (0.5, 0.5, 0)", "conduction_bottom_at": "zone-boundary point k = (0.5, 0, 0)", "valence_spin_splitting_meV": 0, "valence_spin_splitting_coefficient_α_eV_Å": 0, "conduction_spin_splitting_meV": 0, "conduction_spin_splitting_coefficient_α_eV_Å": 0}, "ground_state": {"method": "r²SCAN+rVV10", "program": "dft", "energy_above_hull_meV_per_atom": 31, "magnetic_order": "none"}, "notes_on_the_results": {"notes": ["Without the coupling, neither edge is a threefold level that lies clear of the other bands, so no split-off energy is given."]}, "run_times": {"this_property": ["r²SCAN single point, 2 runs (8 atoms): 10 s (32 k-points) and 10 s (128 k-points) on 4 vCPUs (Intel Xeon).", "r²SCAN single point with band energies (8 atoms, 32 k-points, bands at 96 k-points): 6 s on 16 vCPUs (Intel Xeon).", "r²SCAN single point with band energies (8 atoms, 32 k-points, bands at 39 k-points): 18 s on 4 vCPUs (Intel Xeon).", "r²SCAN+SOC single point with band energies (8 atoms, 32 k-points, with a search for the band edges over many further k-points): 7 s on 16 vCPUs (Intel Xeon).", "Together these used 6.0 vCPU-minutes."]}}